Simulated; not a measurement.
{"formula": "C24H36N2O6S2", "space_group": "P-1", "property": "orbital make-up of the electronic states", "method": {"name": "r²SCAN+rVV10, with Löwdin's projections of the states", "program": "our DFT code", "known_error": "In our tests on 61 crystals, our DFT code and VASP agreed within 0.05 eV on a centre and 1 point on a share nine times in ten, but another choice of orbitals often changes a share by 10 to 60% of itself, and typically moves a centre by 0.1 eV, or by 0.3 for an early metal's d and 0.7 for a metal's p."}, "notes": ["Our DFT code projects the states on free atoms' orbitals, made orthogonal by Löwdin's method, and our own script averages over energy, so counts and shares are approximate.", "A shell's centre is the mean energy of the middle 80% of its filled states, over all its element's atoms, and its marks are the means around their 10% and 90% points. Its count includes its share of the bonds, so a formally empty shell has one too.", "What a shell has below the lowest energy that is counted, as in the 2s bands of N, O and F, is left out, so its count can be short.", "Energies are from the valence-band top, and states are counted down to −12 eV. A shell may have gaps between its marks, so its centre is a mean and needn't be a level. Weight in a distant band can pull a mark far out, and the centre too.", "The shares of the highest filled and the lowest empty state are means over any states that are degenerate with them. Those within 0.3 eV can differ, since a flatter band nearby can outweigh that state.", "The rest of the states lies in shells that aren't named, such as most elements' outer s, or in no orbital, as between the atoms.", "The remaining notes are on the crystal's structure and ground state.", "In a crystal of molecules, the gap in r²SCAN+rVV10 was typically 35 to 45% narrower than by G₀W₀ in our tests."], "values": {"filled_shells": {"C 2p": {"electrons_per_atom": 2.9, "centre_eV": -4.81, "lower_mark_eV": -9.0, "upper_mark_eV": -1.9}, "H 1s": {"electrons_per_atom": 0.7, "centre_eV": -5.45, "lower_mark_eV": -9.8, "upper_mark_eV": -2.6}, "O 2p": {"electrons_per_atom": 4.9, "centre_eV": -3.41, "lower_mark_eV": -7.1, "upper_mark_eV": -1.3}, "N 2p": {"electrons_per_atom": 3.8, "centre_eV": -7.69, "lower_mark_eV": -9.5, "upper_mark_eV": -4.6}, "S 3p": {"electrons_per_atom": 1.4, "centre_eV": -6.81, "lower_mark_eV": -9.6, "upper_mark_eV": -4.6}}, "shares_within_0.3_eV_of_the_valence_band_top_percent": {"C 2p": 96, "O 2p": 3, "the rest": 1}, "shares_within_0.3_eV_of_the_conduction_band_bottom_percent": {"C 2p": 94, "O 2p": 2, "S 3p": 1, "the rest": 3}, "shares_of_the_highest_filled_state_percent": {"C 2p": 96, "O 2p": 3, "the rest": 1}, "shares_of_the_lowest_empty_state_percent": {"C 2p": 93, "O 2p": 3, "S 3p": 1, "the rest": 3}}, "structure": {"cell": {"a": 5.613, "b": 7.469, "c": 15.014, "alpha": 77.89, "beta": 81.48, "gamma": 86.08}, "sites": [["C", "2i", 0.0119, 0.0459, 0.3512], ["C", "2i", 0.0473, 0.8087, 0.9074], ["C", "2i", 0.08, 0.0868, 0.2473], ["C", "2i", 0.1326, 0.8486, 0.805], ["C", "2i", 0.2322, 0.985, 0.3997], ["C", "2i", 0.2426, 0.4686, 0.3559], ["C", "2i", 0.2806, 0.4111, 0.5207], ["C", "2i", 0.3136, 0.3611, 0.6866], ["C", "2i", 0.329, 0.54, 0.2666], ["C", "2i", 0.3713, 0.4802, 0.4291], ["C", "2i", 0.403, 0.4296, 0.5926], ["C", "2i", 0.4444, 0.3765, 0.7544], ["H", "2i", 0.0611, 0.3128, 0.0717], ["H", "2i", 0.0613, 0.0752, 0.073], ["H", "2i", 0.0791, 0.8329, 0.6268], ["H", "2i", 0.1228, 0.0598, 0.6294], ["H", "2i", 0.071, 0.4032, 0.3727], ["H", "2i", 0.1104, 0.3429, 0.5361], ["H", "2i", 0.1652, 0.9639, 0.2252], ["H", "2i", 0.1411, 0.2967, 0.7044], ["H", "2i", 0.1859, 0.7564, 0.0307], ["H", "2i", 0.2183, 0.1905, 0.2284], ["H", "2i", 0.2221, 0.7258, 0.7842], ["H", "2i", 0.1878, 0.9478, 0.4743], ["H", "2i", 0.2664, 0.955, 0.7888], ["H", "2i", 0.2267, 0.5345, 0.2115], ["H", "2i", 0.3225, 0.8661, 0.3758], ["H", "2i", 0.3514, 0.661, 0.9504], ["H", "2i", 0.3628, 0.0933, 0.384], ["H", "2i", 0.3588, 0.8898, 0.9456], ["O", "2i", 0.08, 0.2622, 0.8753], ["O", "2i", 0.3877, 0.4292, 0.9212], ["O", "2i", 0.4772, 0.1192, 0.8986], ["N", "2i", 0.2524, 0.7768, 0.962], ["S", "2i", 0.3367, 0.2899, 0.8718]], "relaxed_in": "r²SCAN+rVV10", "starting_structure": "a measured one from the Crystallography Open Database"}, "ground_state": {"method": "r²SCAN+rVV10", "program": "our DFT code", "energy_above_hull_meV_per_atom": 113, "magnetic_order": "none"}, "notes_on_the_results": {"notes": ["The remaining notes are on the crystal's structure and ground state.", "Its volume ends 5% smaller than in the measured structure from which it began. The calculation leaves out thermal and zero-point expansion."]}, "run_times": {"this_property": ["Our DFT code, r²SCAN+rVV10 single point with density of states (70 atoms, 60 k-points, 320-point k-mesh for the density of states): 2.5 min on 16 vCPUs (AMD EPYC)."]}}